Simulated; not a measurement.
{"formula": "HfTi2Ni3PdAs4", "space_group": "Pm", "property": "Bader charges", "method": {"name": "r²SCAN, with Bader's analysis of the density", "program": "our DFT code", "known_error": "In our tests on over 100 crystals, our DFT code's and VASP's mean charges of an element differed by 0.01 e in the median, and by about 0.3 e at most, in perchlorates, where our DFT code's match a calculation with all the electrons."}, "notes": ["Sites are numbered by element in the order of the structure's list, and are given only where an element's atoms differ by 0.05 e or more.", "A Bader charge is not an oxidation state: in a salt it's usually smaller, and in an alloy it also counts how the atoms share the space.", "Our own script averages the atoms' charges, and gives any maximum of the density on a bond between two like atoms of a non-metal or metalloid to those atoms.", "Electrons between the atoms, as in an electride, count as an atom's unless the density has a maximum there.", "The values leave out spin–orbit coupling."], "values": {"mean_charges_e": {"Hf": 1.72, "Ti": 1.44, "Ni": -0.18, "Pd": -0.58, "As": -0.87}, "charges_of_unlike_sites_e": {"Ni1": -0.22, "Ni2": -0.21, "Ni3": -0.12, "As1": -0.81, "As2": -1.14, "As3": -0.76, "As4": -0.77}, "mean_basin_volumes_Å3": {"Hf": 13.2, "Ti": 10.4, "Ni": 12.6, "Pd": 17.4, "As": 20.0}}, "structure": {"cell": {"a": 6.271, "b": 3.762, "c": 7.183, "beta": 90.73}, "sites": [["Hf", "1a", 0, 0, 0], ["Ti", "1b", 0.0693, 0.5, 0.6213], ["Ti", "1b", 0.5606, 0.5, 0.4879], ["Ni", "1a", 0.9033, 0, 0.3679], ["Ni", "1b", 0.1521, 0.5, 0.2574], ["Ni", "1b", 0.6842, 0.5, 0.868], ["Pd", "1a", 0.3885, 0, 0.7491], ["As", "1a", 0.2862, 0, 0.4086], ["As", "1a", 0.7841, 0, 0.6745], ["As", "1b", 0.3013, 0.5, 0.9549], ["As", "1b", 0.7622, 0.5, 0.1915]], "relaxed_in": "r²SCAN", "starting_structure": "a calculated one from the Open Quantum Materials Database"}, "ground_state": {"method": "r²SCAN", "program": "our DFT code", "energy_above_hull_meV_per_atom": 20, "magnetic_order": "none"}, "run_times": {"this_property": ["Our DFT code, r²SCAN single point with Bader charges (11 atoms, 512 k-points): 30 s on 16 vCPUs (AMD EPYC)."]}}